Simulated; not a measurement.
{"material": "Pd₂Ge on AlGaN₂(000-1)", "family": "contacts to nitride semiconductors", "design": {"semiconductor": "AlGaN2", "face": "(000-1)", "contact": "Pd2Ge"}, "name": "Pd₂Ge on AlGaN₂(000-1)", "semiconductor": "AlGaN2", "semiconductor_face": "(000-1)", "contact": "Pd2Ge", "contact_structure": "Fe₂P type", "contact_space_group": "P-62m", "spin": "none, so any magnetic order is left out", "terminating_element": null, "segregated_element": null, "method": "Periodic cells of alternating semiconductor and contact, each with two interfaces and its own orientation of the contact, which takes the strain. The learned potential PET-MAD chose each cell's endings and arrangement. Our DFT code then relaxed all but the semiconductor's middle in r²SCAN (PAW, 480 eV). A barrier joins r²SCAN's Fermi level to the bulk's HSE06 band edges through the electrostatic potential in that middle, with spin–orbit coupling in the valence edge. It is the named face's, and the interface energy is the mean of that face's and the opposite one's. The interface energy is against the bulk semiconductor and the strained contact, whose strain energy is the learned potential's, at the chemical potentials given, which are in the middle of any range that is left free, and against the pure element for any added atoms. That with no reservoir has each cell at the potentials that favour it least, of those that the two crystals allow with the difference between the two mixed elements held as given. A relaxation has settled once its forces are under 0.12 eV/Å and the next step promises under 0.03 eV, or once they are under 0.35 eV/Å and two steps have gained under 0.03 eV.", "check_against_measurements": {"summary": "This method failed its comparison with measurements on such contacts. Against published electron barriers of 13 contacts on GaN and AlN, it was 1.16 eV off (root mean square), though studies of n-type and p-type layers differ by more than that among themselves. Within one study, the difference between two contacts was 1.00 eV off, which is worse than the 0.42 eV of predicting none. AlGaN₂, BN, most compounds and interface energies are unchecked. That comparison came before the search was made to favour stoichiometric faces, and a rerun of most of its cases was still worse than predicting none. The calculated gaps of GaN and AlN are 3.15 and 5.61 eV, against a measured 3.43 (Liu et al., MRS Proceedings) and 6.02 (Physical Review B 82, 075208, 2010). So these values are this method's, and aren't known to be a real contact's.", "properties": {}}, "notes": ["across this face the ordered alloy is a stack of pure planes, and each face is tried with only three of its four endings, so which parent compound's layer the contact meets, and a surplus of up to a plane, needn't be a preference", "on this polar face the barrier is rough, as the potential's slope in the semiconductor's middle is followed in a straight line to the face", "every interface is clean and at 0 K; the search lets the outer 3 to 4 Å of each crystal mix, which for a reactive metal can take up most or all of the contact, as that may be only 11 Å thick", "the search is short and can miss the lowest arrangement, and the barriers have no image lowering or band bending", "the k-mesh is shifted to leave out the zone's centre, so states at a band's very edge aren't sampled; a negative barrier means that the Fermi level lies in the band, and its size is rough", "VASP supplied the band edges' small steps from the k-mesh to the true extrema, and the spin–orbit shift", "the two mixed elements' chemical potentials differ as the energies of formation of AlN and GaN do, or as nearly as the contact allows", "in choosing the cells, any more or less N than a stoichiometric face has was priced at whichever end of the semiconductor's range of chemical potentials favours it least", "AlGaN₂ is an ordered crystal, which stands for the alloy with equal parts", "the search could add or remove outer atoms, so the element that meets the contact needn't be the one that usually ends this face"], "electron_barrier_eV": 2.9, "hole_barrier_eV": 1.28, "hse06_band_gap_eV": 4.18, "interface_energy_J_per_m2": 2.19, "interface_energy_with_no_reservoir_J_per_m2": 2.19, "values_are": "means over the cells", "cells_without_a_result": 0, "barrier_standard_error_eV": 0.19, "barrier_standard_error_is": "from the 0.27 eV by which such a contact's cells usually scatter", "chemical_potentials_against_the_elements_eV": {"Al": -2.6, "Ga": -0.65, "N": -0.65, "Pd": -0.4, "Ge": -0.8}, "cells": [{"contact_face": "(10-10)", "contact_strains_percent": [3.9, -5.9], "area_angstrom2": 68.5, "formula": "Al40Ga32Ge21N72Pd42", "electron_barrier_eV": 2.75, "hole_barrier_eV": 1.43, "interface_energy_J_per_m2": 2.26, "rough_electron_barrier_at_the_opposite_face_eV": 1.54, "k_mesh": [4, 4, 1], "largest_force_eV_per_angstrom": 0.089, "relaxation_settled": true, "thickest_mixed_layer_angstrom": 0.0, "contact_atoms": 63, "contact_atoms_over_3.6_angstrom_from_the_semiconductors": 44, "structure_from_the_learned_potential": {"lattice_angstrom": [[6.291, 0.0, 0.0], [0.0, 10.896, 0.0], [-2.278, -2.155, 37.42]], "species": ["Pd", "Pd", "Pd", "Pd", "Pd", "Pd", "Ge", "Ge", "Ge", "Ge", "Ge", "Ge", "Pd", "Pd", "Pd", "Pd", "Pd", "Pd", "Pd", "Al", "Al", "Al", "Al", "Al", "Al", "Al", "Al", "N", "N", "N", "N", "N", "N", "N", "N", "Ga", "Ga", "Ga", "Ga", "Ga", "Ga", "Ga", "Ga", "N", "N", "N", "N", "N", "N", "N", "N", "Al", "Al", "Al", "Al", "Al", "Al", "Al", "Al", "N", "N", "N", "N", "N", "N", "N", "N", "Ga", "Ga", "Ga", "Ga", "Ga", "Ga", "Ga", "Ga", "N", "N", "N", "N", "N", "N", "N", "N", "Al", "Al", "Al", "Al", "Al", "Al", "Al", "Al", "N", "N", "N", "N", "N", "N", "N", "N", "Ga", "Ga", "Ga", "Ga", "Ga", "Ga", "Ga", "Ga", "N", "N", "N", "N", "N", "N", "N", "N", "Al", "Al", "Al", "Al", "Al", "Al", "Al", "Al", "N", "N", "N", "N", "N", "N", "N", "N", "Ga", "Ga", "Ga", "Ga", "Ga", "Ga", "Ga", "Ga", "N", "N", "N", "N", "N", "N", "N", "N", "Al", "Al", "Al", "Al", "Al", "Al", "Al", "Al", "N", "N", "N", "N", "N", "N", "N", "N", "Ge", "Pd", "Pd", "Ge", "Ge", "Pd", "Pd", "Pd", "Pd", "Pd", "Pd", "Pd", "Ge", "Ge", "Ge", "Pd", "Pd", "Pd", "Pd", "Pd", "Ge", "Ge", "Ge", "Pd", "Pd", "Pd", "Pd", "Pd", "Pd", "Ge", "Ge", "Ge", "Pd", "Pd", "Pd", "Pd", "Pd", "Pd", "Ge", "Ge", "Ge", "Pd", "Pd", "Pd"], "cartesian_positions_angstrom": [[2.534, 9.949, -15.235], [0.45, 4.499, -15.06], [2.544, 6.326, -15.157], [0.348, 8.147, -15.121], [0.441, 0.91, -15.079], [2.692, 2.724, -14.879], [5.025, 6.298, -14.91], [5.114, 2.71, -14.832], [5.014, 9.984, -14.931], [1.975, 8.174, -13.265], [2.259, 0.787, -13.178], [2.24, 4.632, -13.143], [4.683, 4.23, -12.788], [0.381, 6.306, -12.876], [0.74, 2.7, -12.814], [4.665, 1.317, -12.751], [0.392, 10.051, -12.893], [3.92, 6.831, -12.639], [3.898, 9.607, -12.662], [4.752, 2.743, -10.553], [6.278, -0.007, -10.539], [4.698, 8.165, -10.516], [6.258, 5.45, -10.515], [3.194, 5.438, -10.477], [1.544, 2.723, -10.451], [1.552, 8.159, -10.49], [3.185, 0.015, -10.456], [3.141, 3.615, -9.948], [-0.014, 9.062, -9.93], [1.585, 6.337, -9.95], [1.584, 0.893, -9.94], [3.118, 9.086, -9.921], [4.742, 0.926, -9.895], [6.287, 3.656, -9.886], [4.723, 6.365, -9.857], [3.149, 3.623, -7.936], [6.285, 3.64, -7.91], [1.576, 6.347, -7.935], [1.575, 0.9, -7.933], [4.73, 0.915, -7.911], [6.284, 9.074, -7.932], [4.722, 6.358, -7.892], [3.14, 9.078, -7.914], [1.567, 8.165, -7.292], [3.142, 5.437, -7.284], [1.572, 2.718, -7.295], [4.713, 8.179, -7.275], [3.149, 0.002, -7.289], [0.008, -0.007, -7.289], [0.009, 5.451, -7.27], [4.716, 2.727, -7.276], [6.295, 5.449, -5.369], [1.572, 8.168, -5.378], [0.004, -0.003, -5.378], [1.574, 2.721, -5.381], [3.144, 5.444, -5.375], [4.718, 8.175, -5.37], [3.147, 10.896, -5.377], [4.718, 2.726, -5.372], [4.717, 6.355, -4.819], [0.002, 9.078, -4.817], [4.72, 0.906, -4.82], [0.002, 3.631, -4.818], [1.575, 6.354, -4.815], [3.142, 9.079, -4.819], [1.574, 0.906, -4.82], [3.143, 3.63, -4.816], [4.718, 6.356, -2.846], [0.0, 9.08, -2.846], [4.718, 0.908, -2.846], [0.0, 3.632, -2.846], [1.573, 6.356, -2.846], [3.145, 9.08, -2.846], [1.573, 0.908, -2.846], [3.145, 3.632, -2.846], [6.291, 5.448, -2.178], [1.573, 8.172, -2.178], [0.0, 0.0, -2.178], [1.573, 2.724, -2.178], [3.145, 5.448, -2.178], [4.718, 8.172, -2.178], [3.145, 10.896, -2.178], [4.718, 2.724, -2.178], [6.291, 5.448, -0.286], [1.573, 8.172, -0.286], [0.0, 0.0, -0.286], [1.573, 2.724, -0.286], [3.145, 5.448, -0.286], [4.718, 8.172, -0.286], [3.145, 10.896, -0.286], [4.718, 2.724, -0.286], [4.718, 6.356, 0.286], [0.0, 9.08, 0.286], [4.718, 0.908, 0.286], [0.0, 3.632, 0.286], [1.573, 6.356, 0.286], [3.145, 9.08, 0.286], [1.573, 0.908, 0.286], [3.145, 3.632, 0.286], [4.718, 6.356, 2.252], [0.0, 9.08, 2.252], [4.718, 0.908, 2.252], [0.0, 3.632, 2.252], [1.573, 6.356, 2.252], [3.145, 9.08, 2.252], [1.573, 0.908, 2.252], [3.145, 3.632, 2.252], [6.291, 5.448, 2.919], [1.573, 8.172, 2.919], [0.0, 0.0, 2.919], [1.573, 2.724, 2.919], [3.145, 5.448, 2.919], [4.718, 8.172, 2.919], [3.145, 10.896, 2.919], [4.718, 2.724, 2.919], [6.291, 5.449, 4.814], [1.577, 8.173, 4.811], [0.004, 0.001, 4.814], [1.574, 2.72, 4.815], [3.144, 5.444, 4.815], [4.72, 8.174, 4.814], [3.145, 10.899, 4.821], [4.718, 2.72, 4.816], [4.715, 6.355, 5.371], [0.005, 9.084, 5.381], [4.724, 0.905, 5.398], [-0.0, 3.625, 5.382], [1.573, 6.358, 5.377], [3.146, 9.084, 5.379], [1.57, 0.909, 5.407], [3.144, 3.623, 5.395], [0.015, 9.085, 7.34], [0.002, 3.622, 7.339], [4.731, 0.902, 7.365], [4.704, 6.352, 7.331], [3.148, 9.093, 7.341], [1.575, 6.361, 7.343], [3.136, 3.625, 7.369], [1.566, 0.919, 7.386], [-0.009, 5.438, 7.955], [4.729, 8.18, 7.964], [3.138, 5.444, 7.988], [3.151, 0.014, 8.008], [1.58, 8.183, 8.005], [4.726, 2.718, 8.031], [1.556, 2.735, 8.061], [6.291, 10.88, 8.069], [-0.011, 5.486, 9.828], [4.69, 8.162, 9.843], [3.113, -0.011, 9.898], [3.126, 5.441, 9.912], [4.694, 2.751, 9.919], [1.623, 8.153, 9.916], [0.053, 10.874, 9.982], [1.581, 2.726, 9.99], [4.703, 6.36, 10.322], [1.548, 6.344, 10.344], [3.173, 9.09, 10.403], [1.582, 0.915, 10.472], [3.148, 3.643, 10.454], [6.261, 3.673, 10.54], [4.738, 0.911, 10.502], [6.301, 9.011, 10.531], [5.941, 4.145, 12.378], [1.281, 6.244, 12.456], [4.587, 6.361, 12.453], [6.088, 8.385, 12.366], [4.529, 0.801, 12.38], [3.652, 9.277, 12.522], [2.086, 1.099, 12.612], [3.481, 3.7, 12.626], [0.009, 10.508, 13.644], [1.187, 8.018, 14.526], [1.162, 4.174, 14.342], [5.338, 2.296, 14.325], [2.425, 10.263, 14.436], [2.842, 6.08, 14.374], [2.807, 2.257, 14.592], [5.168, 6.137, 15.07], [4.548, 9.125, 15.116], [1.208, 2.241, 16.515], [1.35, 5.951, 16.528], [1.285, 9.771, 16.625], [5.931, 4.09, 16.381], [5.964, 7.829, 16.704], [5.821, 11.368, 16.018], [3.471, 4.04, 16.265], [3.307, 7.789, 17.144], [3.446, 11.513, 16.464], [5.116, 2.284, 17.989], [5.136, 5.834, 18.006], [5.129, 9.817, 18.006], [2.751, 2.391, 18.48], [2.757, 5.776, 18.539], [2.771, 9.728, 18.596], [0.866, 4.09, 18.843], [0.862, 7.835, 18.928], [0.952, 11.486, 18.878], [4.086, 4.119, 20.098], [4.111, 7.826, 20.061], [4.01, 11.475, 20.088], [5.913, 2.283, 20.37], [5.891, 5.958, 20.351], [5.904, 9.725, 20.367], [1.988, 2.341, 20.918], [1.981, 5.964, 20.855], [1.981, 9.673, 20.939]]}, "structure_relaxed_in_r2scan": {"lattice_angstrom": [[6.291, 0.0, 0.0], [0.0, 10.896, 0.0], [-2.279, -2.152, 37.457]], "species": ["Pd", "Pd", "Pd", "Pd", "Pd", "Pd", "Ge", "Ge", "Ge", "Ge", "Ge", "Ge", "Pd", "Pd", "Pd", "Pd", "Pd", "Pd", "Pd", "Al", "Al", "Al", "Al", "Al", "Al", "Al", "Al", "N", "N", "N", "N", "N", "N", "N", "N", "Ga", "Ga", "Ga", "Ga", "Ga", "Ga", "Ga", "Ga", "N", "N", "N", "N", "N", "N", "N", "N", "Al", "Al", "Al", "Al", "Al", "Al", "Al", "Al", "N", "N", "N", "N", "N", "N", "N", "N", "Ga", "Ga", "Ga", "Ga", "Ga", "Ga", "Ga", "Ga", "N", "N", "N", "N", "N", "N", "N", "N", "Al", "Al", "Al", "Al", "Al", "Al", "Al", "Al", "N", "N", "N", "N", "N", "N", "N", "N", "Ga", "Ga", "Ga", "Ga", "Ga", "Ga", "Ga", "Ga", "N", "N", "N", "N", "N", "N", "N", "N", "Al", "Al", "Al", "Al", "Al", "Al", "Al", "Al", "N", "N", "N", "N", "N", "N", "N", "N", "Ga", "Ga", "Ga", "Ga", "Ga", "Ga", "Ga", "Ga", "N", "N", "N", "N", "N", "N", "N", "N", "Al", "Al", "Al", "Al", "Al", "Al", "Al", "Al", "N", "N", "N", "N", "N", "N", "N", "N", "Ge", "Pd", "Pd", "Ge", "Ge", "Pd", "Pd", "Pd", "Pd", "Pd", "Pd", "Pd", "Ge", "Ge", "Ge", "Pd", "Pd", "Pd", "Pd", "Pd", "Ge", "Ge", "Ge", "Pd", "Pd", "Pd", "Pd", "Pd", "Pd", "Ge", "Ge", "Ge", "Pd", "Pd", "Pd", "Pd", "Pd", "Pd", "Ge", "Ge", "Ge", "Pd", "Pd", "Pd"], "cartesian_positions_angstrom": [[2.54, 9.983, -15.257], [0.449, 4.498, -15.084], [2.551, 6.304, -15.149], [0.372, 8.15, -15.093], [0.432, 0.899, -15.075], [2.671, 2.709, -14.914], [5.038, 6.301, -14.991], [5.106, 2.71, -14.911], [5.022, 9.976, -15.046], [2.065, 8.175, -13.281], [2.296, 0.789, -13.187], [2.315, 4.609, -13.19], [4.734, 4.229, -12.803], [0.465, 6.305, -12.907], [0.785, 2.714, -12.855], [4.701, 1.347, -12.779], [0.452, 10.019, -12.907], [4.008, 6.848, -12.654], [3.958, 9.638, -12.694], [4.74, 2.743, -10.561], [6.277, -0.014, -10.548], [4.67, 8.182, -10.518], [6.253, 5.451, -10.534], [3.178, 5.43, -10.492], [1.534, 2.716, -10.473], [1.539, 8.17, -10.478], [3.174, 0.005, -10.46], [3.133, 3.61, -9.938], [-0.034, 9.061, -9.912], [1.58, 6.341, -9.949], [1.573, 0.892, -9.926], [3.099, 9.085, -9.884], [4.736, 0.922, -9.895], [6.278, 3.656, -9.885], [4.714, 6.364, -9.871], [3.141, 3.62, -7.95], [6.279, 3.64, -7.925], [1.568, 6.348, -7.948], [1.568, 0.9, -7.943], [4.726, 0.916, -7.925], [6.274, 9.075, -7.935], [4.712, 6.359, -7.91], [3.13, 9.082, -7.914], [1.558, 8.163, -7.284], [3.136, 5.437, -7.288], [1.566, 2.719, -7.29], [4.704, 8.176, -7.269], [3.146, 0.007, -7.28], [0.001, -0.006, -7.28], [-0.0, 5.454, -7.272], [4.711, 2.728, -7.274], [6.29, 5.45, -5.374], [1.566, 8.169, -5.379], [-0.001, -0.001, -5.378], [1.57, 2.723, -5.384], [3.14, 5.444, -5.381], [4.712, 8.174, -5.372], [3.143, 10.9, -5.378], [4.714, 2.726, -5.375], [4.713, 6.356, -4.816], [-0.004, 9.08, -4.813], [4.718, 0.909, -4.815], [-0.001, 3.633, -4.816], [1.572, 6.356, -4.813], [3.138, 9.082, -4.816], [1.571, 0.91, -4.815], [3.141, 3.632, -4.814], [4.718, 6.356, -2.846], [0.0, 9.08, -2.846], [4.718, 0.908, -2.846], [0.0, 3.632, -2.846], [1.573, 6.356, -2.846], [3.145, 9.08, -2.846], [1.573, 0.908, -2.846], [3.145, 3.632, -2.846], [6.291, 5.448, -2.178], [1.573, 8.172, -2.178], [0.0, 0.0, -2.178], [1.573, 2.724, -2.178], [3.145, 5.448, -2.178], [4.718, 8.172, -2.178], [3.145, 10.896, -2.178], [4.718, 2.724, -2.178], [6.291, 5.448, -0.286], [1.573, 8.172, -0.286], [0.0, 0.0, -0.286], [1.573, 2.724, -0.286], [3.145, 5.448, -0.286], [4.718, 8.172, -0.286], [3.145, 10.896, -0.286], [4.718, 2.724, -0.286], [4.718, 6.356, 0.286], [0.0, 9.08, 0.286], [4.718, 0.908, 0.286], [0.0, 3.632, 0.286], [1.573, 6.356, 0.286], [3.145, 9.08, 0.286], [1.573, 0.908, 0.286], [3.145, 3.632, 0.286], [4.718, 6.356, 2.252], [0.0, 9.08, 2.252], [4.718, 0.908, 2.252], [0.0, 3.632, 2.252], [1.573, 6.356, 2.252], [3.145, 9.08, 2.252], [1.573, 0.908, 2.252], [3.145, 3.632, 2.252], [6.291, 5.448, 2.919], [1.573, 8.172, 2.919], [0.0, 0.0, 2.919], [1.573, 2.724, 2.919], [3.145, 5.448, 2.919], [4.718, 8.172, 2.919], [3.145, 10.896, 2.919], [4.718, 2.724, 2.919], [6.293, 5.448, 4.814], [1.578, 8.174, 4.812], [0.007, 0.002, 4.815], [1.576, 2.72, 4.816], [3.146, 5.444, 4.815], [4.721, 8.174, 4.815], [3.147, 10.899, 4.822], [4.72, 2.72, 4.816], [4.718, 6.356, 5.368], [0.008, 9.086, 5.38], [4.728, 0.905, 5.395], [0.004, 3.627, 5.378], [1.575, 6.36, 5.375], [3.148, 9.086, 5.38], [1.573, 0.91, 5.406], [3.148, 3.625, 5.391], [0.021, 9.084, 7.34], [0.012, 3.62, 7.335], [4.74, 0.898, 7.362], [4.71, 6.349, 7.328], [3.153, 9.092, 7.343], [1.581, 6.359, 7.339], [3.144, 3.621, 7.363], [1.573, 0.916, 7.385], [-0.0, 5.438, 7.951], [4.736, 8.176, 7.957], [3.144, 5.439, 7.983], [3.16, 0.013, 8.01], [1.586, 8.179, 8.005], [4.737, 2.714, 8.016], [1.566, 2.731, 8.053], [6.301, 10.878, 8.07], [-0.001, 5.487, 9.824], [4.695, 8.158, 9.836], [3.13, -0.014, 9.906], [3.134, 5.432, 9.903], [4.712, 2.747, 9.901], [1.634, 8.149, 9.915], [0.06, 10.873, 9.986], [1.599, 2.726, 9.98], [4.71, 6.357, 10.322], [1.561, 6.34, 10.362], [3.186, 9.089, 10.402], [1.597, 0.916, 10.482], [3.172, 3.635, 10.445], [6.279, 3.671, 10.518], [4.752, 0.912, 10.501], [6.307, 9.008, 10.528], [5.979, 4.142, 12.357], [1.205, 6.263, 12.469], [4.511, 6.357, 12.435], [6.075, 8.414, 12.363], [4.541, 0.876, 12.386], [3.642, 9.305, 12.528], [2.055, 0.981, 12.62], [3.581, 3.472, 12.594], [-0.109, 10.506, 13.732], [1.184, 8.043, 14.504], [1.22, 4.146, 14.289], [5.344, 2.289, 14.455], [2.398, 10.274, 14.468], [2.843, 6.117, 14.351], [2.782, 2.203, 14.6], [5.206, 6.188, 15.008], [4.438, 9.066, 15.138], [1.264, 2.339, 16.545], [1.348, 5.957, 16.495], [1.262, 9.757, 16.607], [5.924, 4.125, 16.314], [5.953, 7.831, 16.702], [5.847, 11.458, 16.242], [3.484, 4.121, 16.118], [3.267, 7.784, 17.222], [3.433, 11.498, 16.522], [5.067, 2.405, 17.972], [5.132, 5.831, 17.979], [5.102, 9.753, 18.027], [2.73, 2.352, 18.541], [2.745, 5.76, 18.527], [2.719, 9.764, 18.594], [0.87, 4.101, 18.852], [0.805, 7.824, 18.954], [0.836, 11.518, 18.859], [4.038, 4.151, 20.098], [4.095, 7.806, 20.072], [4.033, 11.478, 20.078], [5.881, 2.342, 20.365], [5.871, 5.946, 20.353], [5.885, 9.704, 20.383], [1.957, 2.325, 20.926], [1.966, 5.967, 20.862], [1.97, 9.69, 20.92]]}}, {"contact_face": "(0001)", "contact_strains_percent": [-5.9, -5.9], "area_angstrom2": 34.3, "formula": "Al20Ga16Ge12N36Pd24", "electron_barrier_eV": 3.06, "hole_barrier_eV": 1.13, "interface_energy_J_per_m2": 2.13, "rough_electron_barrier_at_the_opposite_face_eV": 1.59, "k_mesh": [6, 6, 1], "largest_force_eV_per_angstrom": 0.06, "relaxation_settled": true, "thickest_mixed_layer_angstrom": 0.0, "contact_atoms": 36, "contact_atoms_over_3.6_angstrom_from_the_semiconductors": 26, "structure_from_the_learned_potential": {"lattice_angstrom": [[6.291, 0.0, 0.0], [3.145, 5.448, 0.0], [0.174, 0.007, 39.003]], "species": ["Pd", "Pd", "Pd", "Ge", "Ge", "Ge", "Pd", "Pd", "Pd", "Al", "Al", "Al", "Al", "N", "N", "N", "N", "Ga", "Ga", "Ga", "Ga", "N", "N", "N", "N", "Al", "Al", "Al", "Al", "N", "N", "N", "N", "Ga", "Ga", "Ga", "Ga", "N", "N", "N", "N", "Al", "Al", "Al", "Al", "N", "N", "N", "N", "Ga", "Ga", "Ga", "Ga", "N", "N", "N", "N", "Al", "Al", "Al", "Al", "N", "N", "N", "N", "Ga", "Ga", "Ga", "Ga", "N", "N", "N", "N", "Al", "Al", "Al", "Al", "N", "N", "N", "N", "Ge", "Pd", "Pd", "Pd", "Ge", "Pd", "Pd", "Pd", "Ge", "Pd", "Ge", "Pd", "Pd", "Pd", "Ge", "Pd", "Pd", "Ge", "Pd", "Ge", "Pd", "Pd", "Pd", "Ge", "Pd", "Pd", "Ge"], "cartesian_positions_angstrom": [[6.454, 3.098, -14.915], [3.265, 4.168, -14.91], [3.938, 0.838, -14.904], [1.408, 0.882, -14.844], [4.558, 2.717, -13.206], [7.69, 4.514, -13.041], [2.221, 2.268, -12.895], [6.098, 0.9, -12.882], [5.332, 4.962, -12.82], [0.027, 0.028, -10.498], [6.25, 5.438, -10.474], [4.725, 2.727, -10.493], [1.592, 2.695, -10.469], [4.695, 0.902, -9.947], [3.157, 3.65, -9.94], [6.305, 3.61, -9.924], [1.574, 0.909, -9.844], [4.709, 0.905, -7.935], [3.15, 3.64, -7.932], [6.297, 3.623, -7.921], [1.572, 0.907, -7.886], [4.717, 2.721, -7.294], [6.279, 0.002, -7.28], [6.295, 5.437, -7.279], [1.582, 2.731, -7.278], [-0.003, -0.001, -5.373], [7.867, 2.727, -5.372], [6.294, 5.445, -5.372], [4.718, 2.722, -5.378], [4.717, 0.908, -4.816], [6.29, 3.629, -4.817], [1.573, 0.906, -4.82], [3.148, 3.632, -4.816], [4.718, 0.908, -2.846], [6.291, 3.632, -2.846], [1.573, 0.908, -2.846], [3.145, 3.632, -2.846], [0.0, 0.0, -2.178], [7.864, 2.724, -2.178], [6.291, 5.448, -2.178], [4.718, 2.724, -2.178], [0.0, 0.0, -0.286], [7.864, 2.724, -0.286], [6.291, 5.448, -0.286], [4.718, 2.724, -0.286], [4.718, 0.908, 0.286], [6.291, 3.632, 0.286], [1.573, 0.908, 0.286], [3.145, 3.632, 0.286], [4.718, 0.908, 2.252], [6.291, 3.632, 2.252], [1.573, 0.908, 2.252], [3.145, 3.632, 2.252], [0.0, 0.0, 2.919], [7.864, 2.724, 2.919], [6.291, 5.448, 2.919], [4.718, 2.724, 2.919], [0.0, 0.002, 4.816], [7.866, 2.725, 4.816], [6.292, 5.447, 4.816], [4.719, 2.724, 4.818], [4.716, 0.907, 5.385], [6.293, 3.63, 5.384], [1.573, 0.908, 5.386], [3.146, 3.634, 5.384], [1.573, 0.909, 7.352], [4.708, 0.912, 7.354], [3.153, 3.64, 7.354], [6.294, 3.622, 7.354], [4.718, 2.725, 7.996], [6.283, 5.438, 8.009], [1.586, 2.723, 8.009], [6.285, 0.013, 8.009], [6.316, 5.408, 9.912], [1.598, 2.765, 9.912], [6.245, 0.001, 9.912], [4.72, 2.724, 9.913], [6.304, 3.603, 10.43], [3.166, 3.657, 10.43], [4.688, 0.913, 10.431], [1.574, 0.908, 10.448], [1.575, 0.91, 12.348], [3.719, 4.054, 12.512], [6.372, 2.926, 12.514], [4.069, 1.192, 12.514], [7.867, 4.538, 13.547], [5.629, 4.987, 14.427], [6.23, 0.802, 14.43], [2.309, 2.378, 14.431], [4.724, 2.722, 14.505], [6.559, 3.075, 16.362], [1.579, 0.904, 16.355], [3.496, 4.132, 16.364], [4.114, 0.949, 16.362], [6.258, 0.89, 18.308], [4.724, 2.718, 18.257], [5.539, 4.96, 18.31], [2.375, 2.304, 18.31], [7.869, 4.534, 18.123], [6.601, 3.102, 20.219], [1.579, 0.903, 20.245], [3.445, 4.149, 20.221], [4.124, 0.894, 20.22], [6.26, 0.902, 22.184], [4.723, 2.713, 22.116], [5.525, 4.95, 22.175], [2.388, 2.29, 22.189], [7.87, 4.53, 22.1]]}, "structure_relaxed_in_r2scan": {"lattice_angstrom": [[6.291, 0.0, 0.0], [3.145, 5.448, 0.0], [0.159, 0.026, 39.038]], "species": ["Pd", "Pd", "Pd", "Ge", "Ge", "Ge", "Pd", "Pd", "Pd", "Al", "Al", "Al", "Al", "N", "N", "N", "N", "Ga", "Ga", "Ga", "Ga", "N", "N", "N", "N", "Al", "Al", "Al", "Al", "N", "N", "N", "N", "Ga", "Ga", "Ga", "Ga", "N", "N", "N", "N", "Al", "Al", "Al", "Al", "N", "N", "N", "N", "Ga", "Ga", "Ga", "Ga", "N", "N", "N", "N", "Al", "Al", "Al", "Al", "N", "N", "N", "N", "Ga", "Ga", "Ga", "Ga", "N", "N", "N", "N", "Al", "Al", "Al", "Al", "N", "N", "N", "N", "Ge", "Pd", "Pd", "Pd", "Ge", "Pd", "Pd", "Pd", "Ge", "Pd", "Ge", "Pd", "Pd", "Pd", "Ge", "Pd", "Pd", "Ge", "Pd", "Ge", "Pd", "Pd", "Pd", "Ge", "Pd", "Pd", "Ge"], "cartesian_positions_angstrom": [[6.427, 3.067, -14.938], [3.318, 4.131, -14.94], [3.954, 0.904, -14.931], [1.426, 0.872, -14.905], [4.57, 2.711, -13.143], [7.704, 4.509, -13.047], [2.206, 2.271, -12.95], [6.12, 0.865, -12.943], [5.368, 4.976, -12.882], [0.003, 0.043, -10.513], [6.242, 5.422, -10.49], [4.714, 2.73, -10.467], [1.605, 2.706, -10.496], [4.676, 0.905, -9.927], [3.155, 3.668, -9.921], [6.307, 3.6, -9.913], [1.567, 0.913, -9.859], [4.701, 0.906, -7.94], [3.147, 3.649, -7.938], [6.298, 3.62, -7.932], [1.57, 0.91, -7.907], [4.714, 2.724, -7.289], [6.277, 0.01, -7.276], [6.287, 5.436, -7.276], [1.584, 2.731, -7.274], [-0.005, 0.003, -5.376], [7.866, 2.727, -5.374], [6.29, 5.445, -5.376], [4.716, 2.724, -5.382], [4.714, 0.91, -4.814], [6.29, 3.63, -4.815], [1.572, 0.908, -4.817], [3.147, 3.635, -4.814], [4.718, 0.908, -2.846], [6.291, 3.632, -2.846], [1.573, 0.908, -2.846], [3.145, 3.632, -2.846], [0.0, 0.0, -2.178], [7.864, 2.724, -2.178], [6.291, 5.448, -2.178], [4.718, 2.724, -2.178], [0.0, 0.0, -0.286], [7.864, 2.724, -0.286], [6.291, 5.448, -0.286], [4.718, 2.724, -0.286], [4.718, 0.908, 0.286], [6.291, 3.632, 0.286], [1.573, 0.908, 0.286], [3.145, 3.632, 0.286], [4.718, 0.908, 2.252], [6.291, 3.632, 2.252], [1.573, 0.908, 2.252], [3.145, 3.632, 2.252], [0.0, 0.0, 2.919], [7.864, 2.724, 2.919], [6.291, 5.448, 2.919], [4.718, 2.724, 2.919], [-0.0, 0.001, 4.816], [7.867, 2.724, 4.816], [6.292, 5.446, 4.816], [4.72, 2.723, 4.818], [4.717, 0.906, 5.381], [6.295, 3.629, 5.381], [1.574, 0.908, 5.383], [3.148, 3.634, 5.381], [1.576, 0.907, 7.348], [4.71, 0.909, 7.349], [3.156, 3.639, 7.349], [6.297, 3.62, 7.349], [4.721, 2.722, 7.991], [6.286, 5.435, 8.004], [1.59, 2.722, 8.004], [6.288, 0.011, 8.005], [6.317, 5.401, 9.904], [1.605, 2.765, 9.905], [6.245, 0.001, 9.905], [4.723, 2.722, 9.901], [6.309, 3.593, 10.426], [3.176, 3.66, 10.429], [4.684, 0.912, 10.427], [1.577, 0.907, 10.448], [1.574, 0.899, 12.341], [3.71, 4.03, 12.528], [6.355, 2.942, 12.525], [4.091, 1.195, 12.523], [7.863, 4.537, 13.512], [5.656, 4.996, 14.448], [6.22, 0.769, 14.45], [2.277, 2.392, 14.442], [4.717, 2.719, 14.528], [6.503, 3.02, 16.389], [1.577, 0.902, 16.364], [3.564, 4.114, 16.388], [4.09, 1.028, 16.39], [6.245, 0.878, 18.317], [4.723, 2.722, 18.366], [5.557, 4.959, 18.324], [2.367, 2.319, 18.32], [7.867, 4.534, 18.043], [6.622, 3.101, 20.239], [1.579, 0.9, 20.244], [3.425, 4.171, 20.236], [4.118, 0.89, 20.239], [6.255, 0.91, 22.181], [4.723, 2.724, 22.092], [5.533, 4.953, 22.174], [2.388, 2.305, 22.173], [7.87, 4.542, 22.145]]}}], "run_times": ["structure search with the learned potential PET-MAD, 2 runs (108 to 207 atoms): 570 to 899 s each on 16 vCPUs (AMD EPYC, Intel Xeon).", "r²SCAN relaxation in our DFT code, 2 runs (108 to 207 atoms): 437 to 725 s each on 16 vCPUs (Intel Xeon).", "r²SCAN single point in our DFT code (207 atoms): 2,820 s on 16 vCPUs (Intel Xeon).", "r²SCAN single point in our DFT code (108 atoms): 225 s on 16 vCPUs (Intel Xeon)."]}